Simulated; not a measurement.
{"material": "amorphous Zr₇₇Al₁₂Ti₁₁ oxide", "nominal_atomic_percent": {"Al": 4.08, "O": 65.99, "Ti": 3.74, "Zr": 26.19}, "how_its_cells_were_made": "The learned potential PET-MAD-S 1.6 cooled 6 melts of about 100 atoms (starting temperature 3700 to 4200 K) at 81 to 240 K/ps, with its pressure corrected to DFT's, to 45% of their starting temperature, and then to 300 K in a few ps. VASP, in r²SCAN+rVV10 without spin, then relaxed each glass's atoms and volume at 0 K. Springs kept the hot anions from pairing. So fast a quench leaves more disorder than a real glass has, and the composition may really crystallise or unmix.", "cells": 6, "density": {"method": "The volume that VASP's r²SCAN+rVV10 gave after the learned potential's quench.", "known_error": "It was 4% from the measured density (root mean square) in 45 oxide glasses and dense films.", "g_per_cm3": 5.06}, "thermal_conductivity": {"method": "Calculated by the harmonic theory of Allen and Feldman, in r²SCAN+rVV10 without spin, by our plane-wave PAW DFT code. That relaxed each cell's atoms again at its volume, to 0.003 eV/Å, and found its force constants by perturbation theory, at 500 eV and Γ. They were interpolated to 4×4×4 wavevectors, with the long-ranged forces of the Born charges. A mode's diffusivity sums its couplings to the others by the heat flux, and we gave that sum's delta function a Gaussian's standard deviation of 1.2 meV, which is four spacings of the lower half of the modes. The modes have Bose–Einstein statistics, and the structure is frozen at every temperature. Anharmonicity, the long free paths of sound waves, any electrons' heat and a film's interfaces are left out.", "known_error": "It usually reads low, and it failed its check on films. For about 55 bulk oxide glasses at room temperature, it gave a median 0.8 of the measured value, and 0.65 to 1.1 for eight in ten. About a quarter of those were measured as diffusivities, which we multiplied by our own heat capacities. For 19 oxide and nitride films the median was 0.8 too, but that range was 0.5 to 1.6, and it predicted the changes between one laboratory's films no better than assuming none. In–Zn and In–Ga–Zn oxides read 0.45 to 0.75, and no oxide of Hf or Zr could be checked. Other temperatures are nearly unchecked, and the cold values can be much lower still, as Si₃N₄'s was at 100 K.", "numerical_tests": "In tests on three to fourteen oxide cells each, other k-points, a higher cutoff or HSE06 moved the value at 300 K by under 2%. Twice the atoms moved Al₂O₃'s by 2%, and SiO₂'s by −1 ± 8%. VASP's force constants, with our own sum, agreed within 3% in two cells.", "at_300_k_w_per_m_k": 1.05, "its_standard_error_over_the_cells": 0.01, "by_cell_at_300_k_w_per_m_k": {"1": 1.05, "2": 1.1, "3": 1.08, "4": 1.02, "5": 1.04, "6": 1.02}, "thermal_diffusivity_at_300_k_mm2_per_s": 0.418, "by_temperature_w_per_m_k": {"100 K": 0.485, "150 K": 0.703, "200 K": 0.861, "250 K": 0.972, "300 K": 1.05, "400 K": 1.15, "500 K": 1.2, "600 K": 1.24}}, "minimum_thermal_conductivity": {"method": "Cahill and Pohl's formula, for comparison, with the speeds of sound from Voigt's averages of VASP's r²SCAN+rVV10 elastic constants. For those a learned potential proposed how the ions follow a strain.", "known_error": "For about 75 oxides and nitrides, the value at 300 K was a median 1.0 times the measured one, and 0.7 to 1.6 for eight in ten. Such cells' Young's moduli average about a fifth under the measured ones, so the speeds are probably a tenth low.", "longitudinal_and_transverse_speeds_km_per_s": [6.24, 3.22], "at_300_k_w_per_m_k": 1.1, "at_high_temperature_w_per_m_k": 1.3}, "thermodynamics": {"method": "Our harmonic sums over the same r²SCAN+rVV10 modes of our DFT code, at constant volume.", "known_error": "They weren't checked against measurements. They leave out anharmonicity, expansion, the glass transition and the configurational entropy.", "heat_capacity_j_per_g_k": {"100 K": 0.183, "150 K": 0.295, "200 K": 0.383, "250 K": 0.448, "300 K": 0.496, "400 K": 0.558, "500 K": 0.592, "600 K": 0.613}, "vibrational_entropy_at_300_k_j_per_k_and_mole_of_atoms": 18.0, "zero_point_energy_mev_per_atom": 71.3}, "vibrations": {"method": "Our sums over the same harmonic r²SCAN+rVV10 modes and Allen–Feldman diffusivities of our DFT code, with the cells pooled. A participation ratio is 1 where all atoms share a mode's energy equally.", "known_error": "They weren't checked against measurements. In four cells of various glasses, VASP's wavenumbers agreed within about 5 cm⁻¹ (root mean square). So small a cell describes the lowest band poorly, and overstates a localised mode's participation ratio.", "columns": ["per cent of the modes", "their mean diffusivity in mm²/s", "per cent of the conductivity at 300 K", "their mean participation ratio at Γ", "per cent of the infrared intensity at Γ, by the Born charges of every cell"], "by_wavenumber_per_cm": {"0 to 50": [0.9, 1.334, 3.9, 0.2, 0.0], "50 to 100": [4.7, 0.69, 10.3, 0.28, 0.8], "100 to 150": [7.8, 0.549, 13.4, 0.32, 1.7], "150 to 200": [8.7, 0.489, 13.0, 0.38, 2.9], "200 to 250": [9.0, 0.438, 11.5, 0.43, 5.9], "250 to 300": [9.0, 0.397, 10.0, 0.45, 10.7], "300 to 350": [8.4, 0.364, 8.1, 0.47, 13.5], "350 to 400": [7.9, 0.345, 6.8, 0.44, 12.2], "400 to 450": [7.7, 0.339, 6.0, 0.4, 12.3], "450 to 500": [7.3, 0.31, 4.8, 0.38, 10.1], "500 to 550": [6.7, 0.288, 3.7, 0.36, 9.2], "550 to 600": [5.1, 0.288, 2.6, 0.32, 6.6], "600 to 650": [3.8, 0.289, 1.8, 0.3, 4.2], "650 to 700": [3.5, 0.294, 1.5, 0.3, 3.2], "700 to 750": [3.5, 0.283, 1.3, 0.27, 2.2], "750 to 800": [3.1, 0.252, 0.9, 0.18, 2.1], "800 to 850": [2.0, 0.221, 0.4, 0.11, 1.4], "850 to 900": [0.8, 0.152, 0.1, 0.06, 0.8], "900 to 950": [0.1, 0.023, 0.0, 0.02, 0.0], "950 to 1000": [0.1, 0.026, 0.0, 0.02, 0.1]}}, "dielectric_response": {"method": "Perturbation theory in r²SCAN+rVV10 by our DFT code, on a shifted 2×2×2 mesh, with the ions' part from the harmonic modes at Γ. One soft mode can dominate that part in a cell, so these are medians over every cell.", "known_error": "These weren't themselves checked against measurements. In 356 oxide cells both constants were a median 2% above those of a method in VASP, whose static constant erred by about 25% against measured oxides. That one was 1.6 to 1.8 times too high for five of nine films with much La or Zr, and only 0.4 to 0.6 of the four highest measured constants, those of Nb₂O₅, SrTa₂O₆, LaLuO₃ and a bismuth borate.", "electronic_dielectric_constant": 4.56, "static_dielectric_constant": 22.2, "mean_born_charges_e": {"Al": 3.12, "O": -2.51, "Ti": 4.72, "Zr": 5.18}}, "notes_on_the_results": {"remarks": ["1 of the 6 melts showed Bragg peaks at first, and ended amorphous only when cooled again, faster."]}, "run_times": ["r²SCAN+rVV10 relaxation, perturbation theory with a field and Allen–Feldman sums in our DFT code, 6 runs (97 to 100 atoms): 434 to 558 s each on 16 vCPUs (AMD EPYC)."]}